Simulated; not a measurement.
{"formula": "Bi2ScCrO6", "space_group": "P2_1/c", "property": "dielectric response", "method": {"name": "r²SCAN+U (U = 1 eV on Cr) finite displacements for the vibrations and the Born charges, by forces and Berry phases, and HSE06 perturbation theory for the electronic permittivity, at 0 K, in its magnetic order", "program": "dft", "known_error": "In our tests of this method on magnetic insulators in which HSE06 gave a value, most of them with a U, the electronic permittivity was typically 5% from the measured one (12 crystals, whose mean errors reached 10%), and the static one typically 7% (15, many measured at room temperature, whose mean errors reached 21%)."}, "notes": ["Perturbation theory here doesn't take r²SCAN with spin, so the electronic permittivity is HSE06's, on the same structure.", "The indices and the reflectance, at normal incidence, hold well below the gap and above the vibrations, and the polarisability is by Clausius and Mossotti's relation. A single permittivity is a mean over directions, and the single index and the reflectance follow from the mean electronic permittivity. The principal indices are listed lowest first, and the birefringence is their spread.", "Tensors have x along a and y in the plane of a and b, and a Born tensor is that of the atom at its site's listed position, with a row for each direction of the field. An element's sites are numbered in the structure's order.", "The listed frequencies are harmonic, at Γ and transverse, with each degenerate set given once. Stability away from Γ wasn't calculated.", "The values leave out spin–orbit coupling.", "The remaining notes are on the crystal's structure and ground state.", "In our tests on oxides, the gap in r²SCAN with a U missed measured ones by 0.5 eV on average, and was about as often too wide as too narrow.", "With spin–orbit coupling a gap in r²SCAN+U is usually too narrow, so it needn't be nearer the real one than the gap without.", "r²SCAN+U can choose the wrong magnetic order, or give one to a crystal that really has none."], "structure": {"cell": {"a": 5.471, "b": 5.72, "c": 9.595, "beta": 124.7}, "sites": [["Bi", "4e", 0.2582, 0.0453, 0.7492], ["Sc", "2a", 0, 0, 0], ["Cr", "2d", 0.5, 0, 0.5], ["O", "4e", 0.1552, 0.0291, 0.2568], ["O", "4e", 0.2451, 0.6906, 0.0476], ["O", "4e", 0.364, 0.2029, 0.0489]], "relaxed_in": "r²SCAN+U (U = 1 eV on Cr)", "starting_structure": "a calculated one from the Alexandria database"}, "values": {"static_permittivity": 83.3, "electronic_permittivity": 6.07, "ionic_permittivity": 77.2, "refractive_index": 2.46, "principal_refractive_indices": [2.442, 2.466, 2.486], "birefringence": 0.044, "reflectance_below_the_gap": 0.179, "electronic_polarisability_Å3_per_formula_unit": 18.5, "static_permittivity_tensor": [[55.9, 0, 7.3], [0, 50.9, 0], [7.3, 0, 143]], "electronic_permittivity_tensor": [[6.18, 0, 0], [0, 5.96, 0], [0, 0, 6.08]], "born_charges_e": [{"site": "Bi", "mean": 5.01, "tensor": [[5.13, -0.65, -0.04], [-0.11, 4.87, 0.02], [-0.01, 0.03, 5.03]]}, {"site": "Sc", "mean": 4.19, "tensor": [[4.19, -0.04, -0.19], [-0.38, 4.29, 0.18], [0.3, 0.02, 4.09]]}, {"site": "Cr", "mean": 3.31, "tensor": [[3.28, 0.03, 0.29], [-0.5, 3.39, -0.21], [-0.35, -0.01, 3.25]]}, {"site": "O1", "mean": -2.84, "tensor": [[-3.12, -0.62, -0.04], [-0.73, -2.38, 0.03], [-0.05, -0.02, -3.01]]}, {"site": "O2", "mean": -2.97, "tensor": [[-2.91, 0.07, -0.1], [0.08, -3.13, 0.24], [-0.03, 0.29, -2.87]]}, {"site": "O3", "mean": -2.95, "tensor": [[-2.83, -0.06, 0.12], [-0.12, -3.2, 0.28], [0.12, 0.32, -2.82]]}], "infrared_active_frequencies_cm-1": [62, 62, 82, 86, 116, 117, 150, 181, 229, 230, 238, 260, 272, 284, 293, 303, 323, 324, 326, 344, 352, 356, 377, 382, 393, 438, 456, 457, 463, 483, 489, 498, 516], "permittivity_that_each_adds": [40.3, 0.03, 3.4, 0.44, 12.4, 11.1, 0.0, 0.13, 0.14, 0.03, 0.15, 0.04, 1.07, 1.41, 1.34, 0.56, 0.43, 0.26, 0.32, 0.01, 0.21, 0.05, 0.7, 1.21, 0.05, 0.06, 0.14, 0.04, 0.51, 0.0, 0.45, 0.21, 0.07], "other_optical_frequencies_cm-1": [59, 74, 74, 101, 107, 128, 205, 224, 244, 261, 283, 305, 328, 346, 367, 383, 395, 479, 491, 492, 499, 603, 623, 646], "highest_polar_longitudinal_frequency_cm-1": 640}, "ground_state": {"method": "r²SCAN+U", "program": "dft", "energy_above_hull_meV_per_atom": 34, "magnetic_order": "antiferromagnetic"}, "notes_on_the_results": {"notes": ["Of the 77.2 that the ions add to the mean permittivity, 40.3 comes from the vibration at 62 cm⁻¹ (kinetic energy 50% O, 35% Bi and 11% Cr), 12.4 from that at 116 cm⁻¹ (55% O, 27% Bi and 13% Cr) and 11.1 from that at 117 cm⁻¹ (46% O, 30% Bi and 15% Cr). The polar vibrations' mean frequency, weighted by what each adds and taken over inverse squares, is 77 cm⁻¹.", "The lowest optical vibration's kinetic energy is 90% Bi and 10% O, and the highest one's 100% O.", "The structure's symmetry forbids piezoelectricity.", "For comparison, the crystal was relaxed again and calculated wholly in PBEsol, with a U of 2.8 eV on Cr. Its volume there is 1.2% smaller. Its gap on the k-mesh is then 2.11 eV. That gives a mean electronic permittivity of 7.36 and a static one of 76.0, with the lowest vibration at 59 cm⁻¹. That relaxation, and any run in PBEsol with phonons or Berry phases, count in this record's times, but not in its values."]}, "run_times": {"this_property": ["r²SCAN+U finite-difference Γ-point phonons with their ground state (20 atoms, 75 k-points, spin-polarised): 20 min on 16 vCPUs (Intel Xeon).", "r²SCAN+U single point with Berry-phase polarisation, 31 runs (20 atoms, 120 k-points, spin-polarised): 18 s to 2.3 min each on 16 vCPUs (Intel Xeon), summing to 23 min.", "HSE06 single point (20 atoms, 24 k-points, spin-polarised): 41 s on 16 vCPUs (Intel Xeon).", "HSE06 DFPT permittivity and Born charges with their ground state (20 atoms, 24 k-points, further k-points of its own for the field's response, spin-polarised): 7.6 min on 32 vCPUs (Intel Xeon).", "PBEsol+U single point (20 atoms, 36 k-points, spin-polarised): 23 s on 4 vCPUs (Intel Xeon).", "PBEsol+U single point (20 atoms, 160 k-points, spin-polarised): 40 s on 16 vCPUs (Intel Xeon).", "PBEsol+U relaxation (20 atoms, 36 k-points, spin-polarised, 7 steps): 22 s on 16 vCPUs (Intel Xeon).", "PBEsol+U single point with band energies, 5 runs (20 atoms, 160 k-points, spin-polarised): from 23 s (bands at 17 k-points) to 61 s (bands at 146 k-points) on 16 vCPUs (Intel Xeon), summing to 2.9 min.", "PBEsol+U DFPT Γ-point phonons, permittivity and Born charges with their ground state (20 atoms, 72 k-points, further k-points of its own for the field's response, spin-polarised): 4.4 min on 16 vCPUs (Intel Xeon).", "PBEsol+U DFPT Γ-point phonons with their ground state (20 atoms, 240 k-points, spin-polarised): 17 min on 16 vCPUs (Intel Xeon).", "Together these used 23 vCPU-hours."]}}